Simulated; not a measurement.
{"formula": "Sr3La3Ge4", "space_group": "Amm2", "property": "magnetic ground state among collinear orders", "method": {"name": "r²SCAN", "program": "dft", "known_error": "On metals with no moment on V to Ni or in an f shell in our tests, it told rightly whether a magnet has a net moment or is an antiferromagnet in 4 of 7, gave moments to 7 of 18 that have no magnetic order, and made weak magnets' moments several times too large. Its competing phases and elements may have used any of our builds. Put on one zero, their energies agreed within 0.13 meV per atom in nine of ten, but about one magnetic run in fifty ended in another state."}, "notes": ["The moments are spins alone, and a site's is that within a sphere whose radius is about 0.4 of its atom's shortest bond.", "A label such as La2 counts that element's sites, in the structure's order."], "caution": "Some of these results are doubtful; see the notes after them.", "structure": {"cell": {"a": 4.62, "b": 11.346, "c": 11.563}, "sites": [["Sr", "2a", 0, 0, 0], ["Sr", "4e", 0.5, 0.2474, 0.0786], ["La", "2a", 0, 0, 0.6575], ["La", "4d", 0, 0.1732, 0.3303], ["Ge", "2b", 0.5, 0, 0.2244], ["Ge", "2b", 0.5, 0, 0.4451], ["Ge", "4e", 0.5, 0.1144, 0.8223]], "relaxed_in": "r²SCAN", "starting_structure": "a calculated one from the Alexandria database"}, "values": {"magnetic_order": "antiferromagnetic", "kind_of_order_is_decided_in_this_method": true, "net_moment_μB_per_formula_unit": 0.0, "site_moments_μB": {"La2": [0.14, -0.14]}, "list_of_orders": [{"order": "the ground state's order", "energy_meV_per_magnetic_atom": -10.4}, {"order": "parallel spins", "energy_meV_per_magnetic_atom": 0}, {"order": "no moments", "energy_meV_per_magnetic_atom": 12.8}]}, "ground_state": {"method": "r²SCAN", "program": "dft", "energy_above_hull_meV_per_atom": 80}, "notes_on_the_results": {"notes": ["By their coarse meshes of k-points, the list's energies can be several meV off.", "Spins are parallel out to 4.62 Å, and opposed in all of the La2–La2 pairs at 6.04 Å and in none at 6.07 Å. The spins form alternating (001) layers, 5.8 Å apart. Only some starts reach its moments, and DFT often gives such a metal moments that the real one lacks, so this one's may not be real.", "This is the lowest state found from seven collinear starts. The list's distances and energies, per magnetic atom, are from rougher runs with fewer k-points, on the structure relaxed from parallel spins. With the two compared states relaxed and with the full k-points, this state lies 13.0 meV per magnetic atom below parallel spins. Most of the moment lies outside the spheres of the atoms that count as magnetic, so these energies aren't couplings between those atoms' spins. The atoms that count as magnetic here are 2/3 of the La."]}}